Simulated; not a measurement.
{"formula": "La3Mg3Ga8", "space_group": "Immm", "property": "Bader charges", "method": {"name": "r²SCAN, with Bader's analysis of the density", "program": "our DFT code", "known_error": "In our tests on over 100 crystals, our DFT code's and VASP's mean charges of an element differed by 0.01 e in the median, and by about 0.3 e at most, in perchlorates, where our DFT code's match a calculation with all the electrons."}, "notes": ["Sites are numbered by element in the order of the structure's list, and are given only where an element's atoms differ by 0.05 e or more.", "A Bader charge is not an oxidation state: in a salt it's usually smaller, and in an alloy it also counts how the atoms share the space.", "Our own script averages the atoms' charges, and gives any maximum of the density on a bond between two like atoms of a non-metal or metalloid to those atoms.", "Electrons between the atoms, as in an electride, count as an atom's unless the density has a maximum there."], "values": {"mean_charges_e": {"La": 1.31, "Mg": 1.13, "Ga": -0.92}, "charges_of_unlike_sites_e": {"Mg1": 1.24, "Mg2": 1.07, "Ga1": -1.08, "Ga2": -0.75}, "mean_basin_volumes_Å3": {"La": 23.9, "Mg": 10.5, "Ga": 24.6}}, "structure": {"cell": {"a": 4.399, "b": 9.79, "c": 13.929}, "sites": [["La", "2a", 0, 0, 0], ["La", "4i", 0, 0, 0.2991], ["Mg", "2d", 0.5, 0, 0.5], ["Mg", "4h", 0, 0.2114, 0.5], ["Ga", "8l", 0, 0.2768, 0.1439], ["Ga", "8l", 0, 0.3667, 0.3371]], "relaxed_in": "r²SCAN", "starting_structure": "a calculated one from the Alexandria database"}, "ground_state": {"method": "r²SCAN", "program": "our DFT code", "energy_above_hull_meV_per_atom": 24, "magnetic_order": "none"}, "run_times": {"this_property": ["Our DFT code, r²SCAN single point with Bader charges (14 atoms, 288 k-points): 19 s on 16 vCPUs (AMD EPYC)."]}}